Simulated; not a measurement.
{"material": "amorphous In₇₈Ga₁₇Sn₅ oxide", "nominal_atomic_percent": {"Ga": 6.73, "In": 30.89, "O": 60.4, "Sn": 1.98}, "how_its_cells_were_made": "The learned potential PET-MAD-S 1.6 cooled 6 melts of about 101 atoms (starting temperature 2900 to 3700 K) at 64 to 250 K/ps, with its pressure corrected to DFT's, to 45% of their starting temperature, and then to 300 K in a few ps. VASP, in r²SCAN+rVV10 without spin, then relaxed each glass's atoms and volume at 0 K. Springs kept the hot anions from pairing. So fast a quench leaves more disorder than a real glass has, and the composition may really crystallise or unmix.", "cell": "Number 5 of 6. One cell's values scatter about the glass's.", "atoms_in_the_cell": {"Ga": 7, "In": 31, "O": 61, "Sn": 2}, "structure": {"method": "A learned potential's quench, last relaxed in r²SCAN+rVV10 by our DFT code.", "cubic_cell_side_angstrom": 10.982, "positions_angstrom": {"Ga": [[2.98, 6.76, 9.03], [9.93, 9.44, 6.85], [10.06, 3.15, 5.01], [6.95, 6.35, 3.3], [10.95, 0.03, 4.55], [9.39, 4.4, 7.94], [10.62, 9.22, 0.91]], "In": [[5.33, 5.34, 0.89], [4.43, 6.82, 5.47], [1.39, 8.43, 3.98], [8.94, 1.39, 7.27], [1.6, 0.82, 10.83], [9.1, 6.59, 5.48], [8.4, 9.63, 9.8], [3.64, 3.63, 5.37], [4.51, 1.09, 7.13], [9.79, 1.15, 1.8], [1.34, 2.93, 3.01], [8.11, 6.59, 10.9], [6.74, 3.98, 6.05], [10.57, 3.3, 10.43], [3.53, 3.44, 9.16], [1.28, 5.63, 5.86], [6.06, 6.09, 8.35], [2.58, 8.51, 0.82], [6.85, 0.48, 1.22], [4.15, 1.97, 1.2], [1.12, 1.72, 7.41], [2.29, 9.24, 7.25], [8.6, 9.35, 3.61], [6.45, 1.01, 4.37], [6.75, 9.23, 6.59], [5.32, 8.61, 2.19], [8.06, 3.67, 2.18], [10.4, 6.06, 2.65], [0.02, 6.88, 8.89], [6.95, 2.9, 9.86], [5.27, 9.44, 9.56]], "O": [[3.74, 3.99, 0.98], [10.32, 9.28, 5.01], [7.61, 10.43, 5.12], [8.21, 2.42, 5.58], [4.64, 10.91, 5.19], [4.24, 5.52, 9.48], [0.16, 6.74, 4.5], [9.47, 4.3, 3.7], [7.67, 4.98, 7.61], [5.17, 0.66, 2.62], [7.34, 5.64, 4.99], [7.14, 9.66, 2.2], [2.54, 0.76, 1.84], [9.45, 10.59, 0.34], [6.32, 4.66, 2.67], [8.84, 2.63, 0.52], [1.04, 4.83, 2.09], [10.64, 1.72, 3.84], [1.66, 4.1, 10.09], [5.63, 10.47, 7.8], [4.95, 5.02, 6.6], [10.31, 5.78, 6.96], [8.69, 2.75, 8.82], [0.94, 3.72, 4.98], [5.48, 7.66, 7.07], [10.31, 10.29, 2.71], [5.43, 2.44, 5.55], [7.88, 1.53, 2.8], [0.35, 1.63, 9.33], [6.76, 10.85, 10.25], [9.7, 8.02, 10.51], [10.37, 3.07, 6.93], [3.42, 1.6, 10.22], [3.05, 5.46, 4.66], [0.49, 2.23, 1.13], [5.41, 2.66, 8.45], [6.56, 7.0, 1.43], [8.54, 8.14, 6.72], [1.72, 10.5, 4.57], [1.8, 6.18, 7.8], [3.12, 2.25, 3.86], [0.56, 7.92, 1.99], [10.69, 0.41, 6.43], [9.93, 5.17, 9.56], [3.24, 9.1, 2.88], [4.46, 9.39, 0.46], [6.73, 5.04, 10.27], [2.6, 0.22, 7.55], [9.06, 5.39, 1.26], [3.43, 8.52, 8.89], [5.68, 7.58, 3.97], [6.12, 2.44, 0.7], [1.65, 6.92, 10.42], [1.17, 9.8, 0.04], [2.58, 7.95, 5.68], [6.94, 7.93, 9.54], [0.3, 8.73, 7.87], [8.66, 10.42, 7.9], [8.65, 7.28, 3.43], [2.87, 2.86, 7.21], [3.6, 6.65, 1.23]], "Sn": [[2.23, 5.29, 0.61], [3.38, 0.13, 3.6]]}}, "density": {"method": "The volume that VASP's r²SCAN+rVV10 gave after the learned potential's quench.", "known_error": "It was 4% from the measured density (root mean square) in 45 oxide glasses and dense films.", "g_per_cm3": 6.6}, "thermal_conductivity": {"method": "Calculated by the harmonic theory of Allen and Feldman, in r²SCAN+rVV10 without spin, by our plane-wave PAW DFT code. That relaxed the cell's atoms again at its volume, to 0.003 eV/Å, and found its force constants by perturbation theory, at 500 eV and Γ. They were interpolated to 4×4×4 wavevectors, with the long-ranged forces of the Born charges. A mode's diffusivity sums its couplings to the others by the heat flux, and we gave that sum's delta function a Gaussian's standard deviation of 0.99 meV, which is four spacings of the lower half of the modes. The modes have Bose–Einstein statistics, and the structure is frozen at every temperature. Anharmonicity, the long free paths of sound waves, any electrons' heat and a film's interfaces are left out.", "known_error": "It usually reads low, and it failed its check on films. For about 55 bulk oxide glasses at room temperature, it gave a median 0.8 of the measured value, and 0.65 to 1.1 for eight in ten. About a quarter of those were measured as diffusivities, which we multiplied by our own heat capacities. For 19 oxide and nitride films the median was 0.8 too, but that range was 0.5 to 1.6, and it predicted the changes between one laboratory's films no better than assuming none. In–Zn and In–Ga–Zn oxides read 0.45 to 0.75, and no oxide of Hf or Zr could be checked. Other temperatures are nearly unchecked, and the cold values can be much lower still, as Si₃N₄'s was at 100 K.", "cautions": ["Some of these results are doubtful; see the notes after them."], "at_300_k_w_per_m_k": 0.799, "along_x_y_and_z_at_300_k_w_per_m_k": [0.848, 0.764, 0.786], "by_temperature_w_per_m_k": {"100 K": 0.461, "150 K": 0.596, "200 K": 0.69, "250 K": 0.755, "300 K": 0.799, "400 K": 0.853, "500 K": 0.882, "600 K": 0.899}, "notes_on_the_results": {"cautions": ["In this cell, some interpolated modes away from Γ are imaginary, and are left out."]}}, "dielectric_response": {"method": "Perturbation theory in r²SCAN+rVV10 by our DFT code, on a shifted 2×2×2 mesh, with the ions' part from the harmonic modes at Γ. One soft mode can dominate that part in a cell.", "known_error": "These weren't themselves checked against measurements. In 356 oxide cells both constants were a median 2% above those of a method in VASP, whose static constant erred by about 25% against measured oxides. That one was 1.6 to 1.8 times too high for five of nine films with much La or Zr, and only 0.4 to 0.6 of the four highest measured constants, those of Nb₂O₅, SrTa₂O₆, LaLuO₃ and a bismuth borate.", "electronic_dielectric_constant": 4.38, "static_dielectric_constant": 18.1, "mean_born_charges_e": {"Ga": 2.95, "In": 3.26, "O": -2.12, "Sn": 3.9}}, "notes_on_the_results": {"remarks": ["2 of the 6 melts showed Bragg peaks at first, and ended amorphous only when cooled again, faster."]}, "run_times": ["r²SCAN+rVV10 relaxation, perturbation theory with a field and Allen–Feldman sums in our DFT code (101 atoms): 708 s on 16 vCPUs (AMD EPYC)."]}